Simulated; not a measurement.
{"formula": "Ti2NbPt3", "space_group": "Imma", "property": "orbital make-up of the electronic states", "method": {"name": "r²SCAN, with Löwdin's projections of the states", "program": "our DFT code", "known_error": "In our tests on 61 crystals, our DFT code and VASP agreed within 0.05 eV on a centre and 1 point on a share nine times in ten, but another choice of orbitals often changes a share by 10 to 60% of itself, and typically moves a centre by 0.1 eV, or by 0.3 for an early metal's d and 0.7 for a metal's p."}, "notes": ["Our DFT code projects the states on free atoms' orbitals, made orthogonal by Löwdin's method, and our own script averages over energy, so counts and shares are approximate.", "A shell's centre is the mean energy of the middle 80% of its filled states, over all its element's atoms, and its marks are the means around their 10% and 90% points. Its count includes its share of the bonds, so a formally empty shell has one too.", "Energies are from the Fermi level, and states are counted down to −12 eV, or −17 for Ti 3d and Nb 4d. A shell may have gaps between its marks, so its centre is a mean and needn't be a level. Weight in a distant band can pull a mark far out, and the centre too.", "Densities of states are of both spins, and are converged to about 5%, except beside narrow peaks and in dips. Those at the Fermi level are averaged over about 0.1 eV, so beside a steep edge they take in its tail.", "The rest of the states lies in shells that aren't named, such as most elements' outer s, or in no orbital, as between the atoms. Most metals' empty p shells aren't projected on, so their neighbours' counts and shares take in part of that weight.", "These states are calculated without spin–orbit coupling, which would split Pt 5d.", "The remaining notes are on the crystal's structure and ground state.", "r²SCAN can give a metal moments that are too large, or that the real one lacks, and can choose the wrong order."], "caution": "The crystal's structure or ground state is in some doubt; see the notes after the results.", "values": {"filled_shells": {"Ti 3d": {"electrons_per_atom": 2.8, "centre_eV": -2.12, "lower_mark_eV": -5.4, "upper_mark_eV": -0.3}, "Nb 4d": {"electrons_per_atom": 4.3, "centre_eV": -2.52, "lower_mark_eV": -5.8, "upper_mark_eV": -0.5}, "Pt 5d": {"electrons_per_atom": 8.8, "centre_eV": -4.19, "lower_mark_eV": -5.8, "upper_mark_eV": -2.2}}, "states_at_the_fermi_level_per_eV_per_atom": 0.67, "mean_states_per_eV_per_atom_in_ranges_from_the_fermi_level": {"−1.5 to 0 eV": 0.8, "−0.3 to 0 eV": 0.69, "0 to 0.3 eV": 0.65, "0 to 1.5 eV": 0.91}, "shares_at_the_fermi_level_percent": {"Ti 3d": 47, "Nb 4d": 21, "Pt 5d": 20, "the rest": 11}, "states_at_the_fermi_level_per_eV_per_atom_of_its_element": {"Ti 3d": 0.95, "Nb 4d": 0.85, "Pt 5d": 0.27}}, "structure": {"cell": {"a": 3.974, "b": 7.925, "c": 11.9}, "sites": [["Ti", "4e", 0, 0.25, 0.165], ["Ti", "4e", 0, 0.25, 0.5056], ["Nb", "4e", 0, 0.25, 0.8291], ["Pt", "4a", 0, 0, 0], ["Pt", "8h", 0, 0.0083, 0.3342]], "relaxed_in": "r²SCAN", "starting_structure": "a calculated one from the Alexandria database"}, "ground_state": {"method": "r²SCAN", "program": "our DFT code", "energy_above_hull_meV_per_atom": 21, "magnetic_order": "ferromagnetic", "kind_of_order_is_decided_in_this_method": false}, "notes_on_the_results": {"notes": ["Within 1.5 eV of the Fermi level the density of states, per eV and atom and averaged over about 0.1 eV, is highest (1.19) at +1.40 eV. Within 1.5 eV of the Fermi level it is lowest (0.60) at +0.35 eV.", "The remaining notes are on the crystal's structure and ground state.", "The magnetic order is undecided, since the lowest states are too close to rank with confidence."]}, "run_times": {"this_property": ["Our DFT code, r²SCAN single point with density of states (12 atoms, 10×10×10 k-mesh, 19×19×19 k-mesh for the density of states, spin-polarised): 5.3 min on 16 vCPUs (AMD EPYC)."]}}